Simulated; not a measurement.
{"formula": "Y2AlSn", "space_group": "Amm2", "property": "relaxed structure and formation energy", "method": {"name": "r²SCAN", "program": "dft", "known_error": "On alloys and other crystals with few anions or none in our tests, it missed measured formation enthalpies by 0.05 eV per atom and volumes by 1.5% on average. Its competing phases and elements may have used any of our builds. Put on one zero, their energies agreed within 0.13 meV per atom in nine of ten, but about one magnetic run in fifty ended in another state."}, "notes": ["A learned potential took the relaxation's first steps, and DFT finished it. No distortion of lower symmetry was looked for, except any that an order of spins or orbitals brings, so the crystal may be unstable against one.", "The values with spin–orbit coupling rest on a further run, with no atom moved. All the others leave it out.", "The hull is built from a list of measured and predicted phases of these elements, in the same method. Most of those were relaxed by a learned potential and then loosely by DFT, which in a few left the potential's cell as it was.", "In our tests the cohesive energies of 22 transition metals missed by 0.4 eV per atom on average, and a compound carries its elements' errors in proportion.", "The states at the Fermi level are averaged over about 0.1 eV.", "A label such as Y1 counts that element's sites, in the structure's order.", "The formation energy is relative to hcp Y (ferromagnetic in r²SCAN, unlike the real metal; the moments lower that metal by about 40 meV per Y atom), fcc Al and grey Sn.", "Our list of phases has no other structure of this formula, so none was compared.", "r²SCAN puts grey tin, the reference for Sn, about 0.1 eV per atom too far below white tin, the metal (against the real difference in Mehl et al., arXiv:2010.07168). So a metal's formation energy can be about 0.1 eV too high for each Sn atom, as our fit to measured intermetallics also finds, with a wide scatter. That changes its energy above the hull only where elemental Sn is a competing phase."], "structure": {"cell": {"a": 4.19, "b": 4.491, "c": 11.213}, "sites": [["Y", "2a", 0, 0, 0], ["Y", "2b", 0.5, 0, 0.2784], ["Al", "2a", 0, 0, 0.7237], ["Sn", "2b", 0.5, 0, 0.562]], "relaxed_in": "r²SCAN", "before_relaxation": {"source": "a calculated one from the Open Quantum Materials Database", "space_group": "Amm2", "cell": {"a": 4.19, "b": 4.488, "c": 11.217}, "sites": [["Y", "2a", 0, 0, 0], ["Y", "2b", 0.5, 0, 0.2785], ["Al", "2a", 0, 0, 0.7248], ["Sn", "2b", 0.5, 0, 0.5616]]}}, "values": {"formation_energy_eV_per_atom": -0.711, "energy_above_hull_meV_per_atom": 54, "cohesive_energy_eV_per_atom": 4.48, "band_gap_eV": 0.0, "states_at_fermi_level_per_eV_per_atom": 0.64, "unenhanced_sommerfeld_coefficient_mJ_per_K2_per_mol_of_atoms": 1.5, "density_g_per_cm3": 5.09, "volume_Å3_per_atom": 26.38, "magnetic_order": "none", "formation_energy_with_spin_orbit_eV_per_atom": -0.712, "band_gap_with_spin_orbit_eV": 0.0, "states_at_fermi_level_with_spin_orbit_per_eV_per_atom": 0.64, "dimensions_of_bonding": 3, "is_polar": true, "nearest_neighbours_Å": {"Al–Sn": 2.77, "Y–Al": 3.1}, "neighbours": {"Y1": "3 Al (1 at 3.10 and 2 at 3.37 Å), 4 Sn at 3.15 Å and 6 Y (2 at 3.76 and 4 at 3.95 Å)", "Y2": "4 Al at 3.13 Å, 3 Sn (1 at 3.18 and 2 at 3.31 Å) and 6 Y (2 at 3.76 and 4 at 3.95 Å)", "Al": "2 Sn at 2.77 Å (98° apart) and 7 Y (1 at 3.10, 4 at 3.13 and 2 at 3.37 Å)", "Sn": "2 Al at 2.77 Å (98° apart) and 7 Y (4 at 3.15, 1 at 3.18 and 2 at 3.31 Å)"}, "lowest_mixture_of_other_formulas": [{"formula": "YAl2", "space_group": "Fd-3m", "share_of_atoms": 0.375, "formation_energy_eV_per_atom": -0.581, "structure_is_from": "the Materials Project"}, {"formula": "Y5Sn3", "space_group": "P6_3/mcm", "share_of_atoms": 0.333, "formation_energy_eV_per_atom": -0.866, "structure_is_from": "the Materials Project"}, {"formula": "Y4Sn3", "space_group": "I-43d", "share_of_atoms": 0.292, "formation_energy_eV_per_atom": -0.887, "structure_is_by_analogy": true}], "energy_above_that_mixture_meV_per_atom": 54}, "notes_on_the_results": {"notes": ["No lower state came from starting with parallel or opposed spins."]}, "run_times": {"relaxation_and_ground_state": ["The learned potential PET-MAD, first guess at the structure, which DFT may not use (4 atoms): 13 s on 4 vCPUs (Intel Xeon).", "r²SCAN single point, 9 runs: from 12 s (4 atoms, 336 k-points, light settings) to 57 s (8 atoms, 168 k-points, spin-polarised, light settings) on 4 vCPUs (Intel Xeon), summing to 4.1 min.", "r²SCAN single point, 2 runs (8 atoms, 192 k-points, spin-polarised, light settings): 18 to 20 s each on 16 vCPUs (Intel Xeon).", "r²SCAN relaxation (4 atoms, 420 k-points, 5 steps): 26 s on 4 vCPUs (Intel Xeon).", "r²SCAN relaxation (4 atoms, 2,048 k-points, 4 steps): 31 s on 16 vCPUs (Intel Xeon).", "r²SCAN single point with band energies (4 atoms, 400 k-points, bands at 351 k-points): 29 s on 4 vCPUs (Intel Xeon).", "r²SCAN single point with density of states (4 atoms, 1,500 k-points): 50 s on 4 vCPUs (Intel Xeon).", "r²SCAN+SOC single point with density of states (4 atoms, 1,500 k-points): 29 s on 16 vCPUs (Intel Xeon).", "Together these used 50 vCPU-minutes."]}}